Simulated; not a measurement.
{"formula": "LuAuSi", "space_group": "P-6m2", "property": "relaxed structure and formation energy", "method": {"name": "r²SCAN", "program": "our DFT code", "known_error": "On alloys and other crystals with few anions or none in our tests, it missed measured formation enthalpies by 0.05 eV per atom and volumes by 1.5% on average. Its competing phases and elements may have used one too. Put on one zero, their energies agreed within 0.13 meV per atom in nine of ten, but about one magnetic run in fifty ended in another state."}, "notes": ["The values with spin–orbit coupling rest on a further run, with no atom moved. All the others leave it out. In our tests on six compounds, our DFT code and VASP differed by 0.01 eV per atom on average in the coupling's effect on the formation energy.", "The hull is built from a list of measured and predicted phases of these elements, in the same method. Most of those were relaxed by a learned potential and then loosely by DFT, which in a few left the potential's cell as it was.", "In our tests the cohesive energies of 22 transition metals missed by 0.4 eV per atom on average, and a compound carries its elements' errors in proportion.", "The states at the Fermi level are averaged over about 0.1 eV.", "A label such as Lu1 counts that element's sites, in the structure's order.", "The formation energy is relative to hcp Lu (ferromagnetic in r²SCAN, unlike the real metal; the moments lower it by about 25 meV per atom), fcc Au and diamond Si."], "values": {"formation_energy_eV_per_atom": -0.824, "energy_above_hull_meV_per_atom": 0, "cohesive_energy_eV_per_atom": 4.96, "band_gap_eV": 0.0, "states_at_fermi_level_per_eV_per_atom": 0.14, "unenhanced_sommerfeld_coefficient_mJ_per_K2_per_mol_of_atoms": 0.33, "density_g_per_cm3": 11.66, "volume_Å3_per_atom": 18.99, "magnetic_order": "none", "formation_energy_with_spin_orbit_eV_per_atom": -0.856, "band_gap_with_spin_orbit_eV": 0.0, "states_at_fermi_level_with_spin_orbit_per_eV_per_atom": 0.14, "dimensions_of_bonding": 3, "is_polar": false, "nearest_neighbours_Å": {"Au–Si": 2.52, "Lu–Si": 2.9, "Lu–Au": 2.93}, "neighbours": {"Lu1": "6 Au at 2.93 Å, 6 Si at 3.22 Å and 2 Lu at 3.59 Å", "Lu2": "6 Si at 2.90 Å, 6 Au at 3.19 Å and 2 Lu at 3.59 Å", "Au": "3 Si at 2.52 Å, 6 Lu (3 at 2.93 and 3 at 3.19 Å) and 1 Au at 3.13 Å", "Si": "3 Au at 2.52 Å, 6 Lu (3 at 2.90 and 3 at 3.22 Å) and 1 Si at 3.04 Å"}, "lowest_mixture_of_other_formulas": [{"formula": "Lu3Au2Si4", "space_group": "C2/m", "share_of_atoms": 0.75, "formation_energy_eV_per_atom": -0.761, "structure_is_by_analogy": true}, {"formula": "LuAu2", "space_group": "I4/mmm", "share_of_atoms": 0.25, "formation_energy_eV_per_atom": -0.918, "structure_is_from": "the Materials Project"}], "energy_above_that_mixture_meV_per_atom": -23}, "measured": ["Measured at an unlisted temperature: a = 4.267 Å and c = 7.151 Å (Fornasini et al., Journal of Alloys and Compounds, 1992; COD 1510227). The relaxed volume is 1.0% larger. In the measured cell, the relaxed fractional coordinates put every atom within 0.05 Å of its measured place.", "Measured: volume 18.79 Å³/atom (diffraction)."], "structure": {"cell": {"a": 4.282, "c": 7.175}, "sites": [["Lu", "1a", 0, 0, 0], ["Lu", "1b", 0, 0, 0.5], ["Au", "2h", "1/3", "2/3", 0.2181], ["Si", "2i", "2/3", "1/3", 0.2882]], "relaxed_in": "r²SCAN", "before_relaxation": {"source": "a measured one from the Crystallography Open Database", "space_group": "P-6m2", "cell": {"a": 4.267, "c": 7.151}, "sites": [["Lu", "1a", 0, 0, 0], ["Lu", "1b", 0, 0, 0.5], ["Au", "2h", "1/3", "2/3", 0.222], ["Si", "2i", "2/3", "1/3", 0.295]]}}, "notes_on_the_results": {"notes": ["DFT reaches this structure both by itself and after a learned potential has taken the relaxation's first steps. No distortion of lower symmetry was looked for, except any that an order of spins or orbitals brings, so the crystal may be unstable against one.", "Another structure of this formula, one built by analogy with a form of YAuSi, in space group P6_3mc, lies 5 meV per atom above the crystal, which counts as a tie, and has nearly the same volume.", "The relaxed crystal is itself among the listed phases, one from the Materials Project, and the Materials Project or the COD lists a sample in its space group.", "No lower state came from starting with parallel spins.", "Its electrons could fill whole bands, but these overlap the next by at least 1.25 eV."]}, "run_times": {"relaxation_and_ground_state": ["Our DFT code, r²SCAN single point, 6 runs (6 atoms): from 7 s (320 k-points, light settings) to 17 s (1,008 k-points) on 4 vCPUs (AMD EPYC), summing to 63 s.", "Our DFT code, r²SCAN relaxation, 3 runs (6 atoms): from 14 s (196 k-points, 5 steps) to 24 s (486 k-points, 5 steps) on 4 vCPUs (AMD EPYC), summing to 62 s.", "Our DFT code, r²SCAN single point with band energies (6 atoms, 486 k-points, bands at 155 k-points): 25 s on 4 vCPUs (AMD EPYC).", "Our DFT code, r²SCAN single point with density of states (6 atoms, 196 k-points, 1,568-point k-mesh for the density of states): 15 s on 4 vCPUs (AMD EPYC).", "Our DFT code, r²SCAN+SOC single point with density of states (6 atoms, 196 k-points, 1,568-point k-mesh for the density of states): 14 s on 16 vCPUs (AMD EPYC).", "Together these used 15 vCPU-minutes."]}}